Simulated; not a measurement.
{"formula": "Al2CO", "space_group": "Pna2_1", "property": "phonon spectrum", "method": {"name": "harmonic phonons by finite displacements in r²SCAN", "program": "The DFT code for the forces and phonopy 4.13 for the interpolation, with our own scripts for the force constants and sums", "known_error": "In our tests of r²SCAN on insulators without moments, the highest optical frequency at Γ, without any longitudinal shift, was typically 1.3% from the measured one (91 crystals) and the entropy at 298 K 1.2% (62), with nine in ten within about 6 and 4%, but one soft polar mode was 30% too low."}, "notes": ["The force constants are from frozen waves at 8 distinct wavevectors, on a superlattice that is at least 10 Å across.", "The LO–TO splitting is from Born charges and ε∞ found by perturbation theory with r²SCAN.", "The optical frequencies at Γ are without the shift of the longitudinal modes.", "The sums over the modes are given whether or not the crystal survives to each temperature, and leave out anharmonicity and thermal expansion.", "An instability between the calculated wavevectors could be missed, as could a weak one to a uniform strain.", "The Debye temperature is that of a Debye spectrum with the same mean frequency, and can lie far from the usual one, which rests on the sound waves.", "The dispersion's lines are in the reciprocal axes of the conventional cell, and run from Γ up to the wave that doubles the primitive cell. A point with * is interpolated, which is least sure for the lowest branches, and can make a real mode imaginary. At ζ = 0 the longitudinal modes have their shift for that direction.", "Wavevectors q are in the reciprocal axes of the conventional cell.", "The remaining notes are on the crystal's structure and ground state.", "The gap in r²SCAN is typically 20 to 30% too narrow, by our tests."], "values": {"has_imaginary_modes": false, "highest_frequency_cm-1": 960, "optical_frequencies_at_gamma_cm-1": [192, 218, 218, 266, 269, 272, 274, 274, 297, 326, 340, 343, 358, 359, 382, 394, 398, 404, 441, 443, 449, 452, 459, 460, 468, 481, 483, 484, 498, 506, 513, 516, 566, 722, 722, 725, 765, 765, 781, 792, 803, 820, 833, 857, 859], "highest_longitudinal_frequency_at_gamma_cm-1": 960, "frequencies_at_zone_boundary_cm-1": {"q = (1/2, 0, 0)": [130, 130, 163, 163, 209, 209, 262, 262, 277, 277, 281, 281, 303, 303, 339, 339, 355, 355, 402, 402, 449, 449, 453, 453, 465, 465, 472, 472, 481, 481, 493, 493, 513, 513, 540, 540, 729, 729, 742, 742, 770, 770, 788, 788, 842, 842, 924, 924], "q = (0, 1/2, 0)": [140, 140, 144, 144, 245, 245, 258, 258, 294, 294, 311, 311, 328, 328, 336, 336, 369, 369, 398, 398, 404, 404, 418, 418, 446, 446, 466, 466, 487, 487, 500, 500, 536, 536, 572, 572, 724, 724, 760, 760, 766, 766, 827, 827, 843, 843, 876, 876], "q = (0, 0, 1/2)": [145, 145, 162, 162, 210, 210, 224, 224, 252, 252, 257, 257, 309, 309, 322, 322, 324, 324, 394, 394, 417, 417, 458, 458, 459, 459, 482, 482, 485, 485, 515, 515, 568, 568, 569, 569, 748, 748, 771, 771, 782, 782, 820, 820, 849, 849, 850, 850], "q = (0, 1/2, 1/2)": [193, 193, 208, 208, 218, 218, 231, 231, 242, 242, 252, 252, 330, 330, 351, 351, 357, 357, 364, 364, 405, 405, 409, 409, 464, 464, 479, 479, 490, 490, 506, 506, 546, 546, 608, 608, 748, 748, 767, 767, 803, 803, 819, 819, 837, 837, 856, 856], "q = (1/2, 1/2, 0)": [198, 198, 207, 207, 213, 213, 227, 227, 292, 292, 309, 309, 330, 330, 345, 345, 366, 366, 371, 371, 412, 412, 435, 435, 463, 463, 463, 463, 480, 480, 492, 492, 505, 505, 592, 592, 727, 727, 740, 740, 772, 772, 798, 798, 866, 866, 890, 890], "q = (1/2, 1/2, 1/2)": [209, 209, 210, 210, 237, 237, 241, 241, 265, 265, 270, 270, 284, 284, 290, 290, 397, 397, 401, 401, 419, 419, 424, 424, 452, 452, 457, 457, 484, 484, 484, 484, 563, 563, 571, 571, 750, 750, 762, 762, 800, 800, 807, 807, 864, 864, 864, 864], "q = (1/2, 0, 1/2)": [210, 210, 210, 210, 222, 222, 222, 222, 254, 254, 254, 254, 269, 269, 269, 269, 364, 364, 364, 364, 437, 437, 437, 437, 469, 469, 469, 469, 503, 503, 503, 503, 570, 570, 570, 570, 755, 755, 755, 755, 787, 787, 787, 787, 873, 873, 873, 873]}, "dispersion_cm-1": {"(ζ, 0, 0)": {"ζ = 0": [0, 0, 0, 192, 217, 218, 266, 271, 272, 273, 274, 297, 340, 343, 352, 358, 359, 382, 394, 398, 405, 443, 449, 452, 459, 459, 468, 481, 483, 484, 489, 498, 506, 514, 551, 566, 722, 722, 725, 765, 770, 781, 792, 803, 820, 857, 859, 960], "ζ = 1/4*": [71, 80, 149, 176, 220, 237, 239, 248, 260, 275, 276, 289, 319, 326, 341, 358, 359, 387, 399, 405, 429, 440, 447, 454, 461, 464, 470, 474, 479, 484, 498, 499, 507, 508, 546, 554, 724, 725, 729, 760, 765, 779, 788, 795, 830, 849, 887, 950], "ζ = 1/2": [130, 130, 163, 163, 209, 209, 262, 262, 277, 277, 281, 281, 303, 303, 339, 339, 355, 355, 402, 402, 449, 449, 453, 453, 465, 465, 472, 472, 481, 481, 493, 493, 513, 513, 540, 540, 729, 729, 742, 742, 770, 770, 788, 788, 842, 842, 924, 924]}, "(0, ζ, 0)": {"ζ = 0": [0, 0, 0, 192, 217, 218, 266, 269, 273, 274, 277, 297, 326, 340, 343, 359, 360, 382, 394, 398, 405, 441, 443, 449, 452, 459, 460, 468, 483, 483, 484, 506, 513, 516, 566, 585, 722, 725, 756, 765, 765, 792, 803, 820, 833, 848, 857, 900], "ζ = 1/4*": [68, 72, 130, 210, 215, 231, 236, 255, 275, 299, 312, 314, 323, 330, 336, 344, 362, 372, 399, 404, 404, 422, 426, 439, 444, 455, 463, 470, 482, 491, 492, 502, 515, 539, 557, 586, 724, 725, 758, 760, 765, 776, 822, 829, 832, 847, 859, 894], "ζ = 1/2": [140, 140, 144, 144, 245, 245, 258, 258, 294, 294, 311, 311, 328, 328, 336, 336, 369, 369, 398, 398, 404, 404, 418, 418, 446, 446, 466, 466, 487, 487, 500, 500, 536, 536, 572, 572, 724, 724, 760, 760, 766, 766, 827, 827, 843, 843, 876, 876]}, "(0, 0, ζ)": {"ζ = 0": [0, 0, 0, 192, 217, 219, 266, 269, 272, 274, 275, 298, 326, 340, 343, 358, 362, 382, 394, 402, 405, 441, 443, 452, 454, 459, 460, 473, 481, 483, 498, 506, 513, 516, 566, 572, 722, 725, 757, 765, 781, 792, 803, 819, 833, 857, 859, 885], "ζ = 1/4*": [84, 89, 163, 190, 206, 211, 221, 237, 258, 275, 280, 289, 294, 310, 316, 324, 336, 393, 405, 405, 421, 427, 443, 446, 464, 465, 470, 481, 485, 491, 501, 505, 520, 543, 573, 577, 733, 738, 760, 780, 781, 788, 804, 820, 833, 854, 855, 875], "ζ = 1/2": [145, 145, 162, 162, 210, 210, 224, 224, 252, 252, 257, 257, 309, 309, 322, 322, 324, 324, 394, 394, 417, 417, 458, 458, 459, 459, 482, 482, 485, 485, 515, 515, 568, 568, 569, 569, 748, 748, 771, 771, 782, 782, 820, 820, 849, 849, 850, 850]}}, "density_of_states": {"bin_width_cm-1": 50, "percent_of_modes": [0, 1, 2, 5, 9, 10, 8, 6, 9, 15, 6, 5, 0, 0, 5, 9, 5, 6, 1, 0]}, "mean_frequency_cm-1": 476, "mean_frequency_by_element_cm-1": {"Al": 385, "C": 695, "O": 441}, "debye_temperature_of_the_mean_frequency_K": 914, "widest_gap_cm-1": 114, "branch_groups": [{"branches": 36, "range_cm-1": [0, 608], "kinetic_energy_percent": {"Al": 60, "O": 33}}, {"branches": 12, "range_cm-1": [722, 960], "kinetic_energy_percent": {"C": 78, "Al": 20}}], "zero_point_energy_meV_per_atom": 88.6, "vibrational_free_energy_meV_per_atom": {"50 K": 89, "100 K": 88, "200 K": 84, "298 K": 74, "600 K": 13, "1000 K": -122}, "vibrational_entropy_J_per_K_mol_atoms": {"50 K": 0.2, "100 K": 1.6, "200 K": 6.8, "298 K": 12.4, "600 K": 26.1, "1000 K": 37.8}, "isochoric_heat_capacity_J_per_K_mol_atoms": {"50 K": 0.7, "100 K": 4.0, "200 K": 11.5, "298 K": 16.4, "600 K": 22.1, "1000 K": 23.8}, "isochoric_specific_heat_at_298_K_J_per_g_K": 0.798, "mean_on_site_force_constant_N_per_m": {"Al": 287, "C": 375, "O": 195}, "rms_displacement_along_one_axis_at_298_K_Å": {"Al": 0.064, "C": 0.066, "O": 0.066}, "rms_displacement_along_one_axis_at_0_K_Å": {"Al": 0.045, "C": 0.051, "O": 0.051}, "rms_displacement_by_axis_at_298_K_Å": {"Al": {"a": 0.063, "b": 0.063, "c": 0.065}, "C": {"a": 0.062, "b": 0.067, "c": 0.068}, "O": {"a": 0.069, "b": 0.064, "c": 0.064}}}, "structure": {"cell": {"a": 5.603, "b": 6.259, "c": 5.073}, "sites": [["Al", "4a", 0.0771, 0.1336, 0], ["Al", "4a", 0.0805, 0.618, 0.0049], ["C", "4a", 0.1015, 0.6236, 0.3842], ["O", "4a", 0.0795, 0.1239, 0.3819]], "relaxed_in": "r²SCAN", "starting_structure": "a calculated one from the Alexandria database"}, "ground_state": {"method": "r²SCAN", "program": "dft", "energy_above_hull_meV_per_atom": 82, "magnetic_order": "none"}, "notes_on_the_results": {"notes": ["The zone's boundary is listed only where a wave doubles the cell. The softest mode there has 65% of its kinetic energy on Al, 18% on C and 17% on O, and moves the atoms mostly along b."]}, "run_times": {"this_property": ["r²SCAN single point (16 atoms, 128 k-points): 19 s on 4 vCPUs (AMD EPYC).", "r²SCAN single point, 108 runs: from 6 s (16 atoms, 128 k-points) to 13 s (32 atoms, 4×4×4 k-mesh) on 16 vCPUs (AMD EPYC), summing to 18 min.", "r²SCAN DFPT permittivity and Born charges with their ground state (16 atoms, 54 k-points, further k-points of its own for the field's response): 12 s on 16 vCPUs (AMD EPYC).", "phonopy, phonon spectrum and thermal properties from given force constants (16 atoms): 6 s on 4 vCPUs (AMD EPYC).", "phonopy, phonon density of states from given force constants (16 atoms): 4 s on 4 vCPUs (AMD EPYC).", "phonopy, phonon dispersion from given force constants (16 atoms): 3 s on 4 vCPUs (AMD EPYC).", "Together these used 5.0 vCPU-hours."]}}